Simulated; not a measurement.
{"formula": "MgWO4", "space_group": "P2/c", "property": "how the gap and the moments change with volume and pressure", "method": {"name": "a calculation under pressure, starting from the crystal as relaxed in BEEF-vdW", "program": "VASP 6.6.1", "run_in": "BEEF-vdW", "as_run": ["VASP calculated the response to pressure, in BEEF-vdW."], "in_general": "The crystal is held at 2% less and more volume, or 1% if its gap is narrow, with its shape and atoms relaxed, in the ground state's own method and magnetic order. The gap is that method's own, and not a hybrid's. No slope counts where the two sides differ widely, as when another band edge or spin state takes over. Our DFT code or VASP gives each cell's forces, stress, moments and levels. Our DFT code relaxes the atoms, and our own scripts do so for VASP, whose stress they correct for its cutoff. They also choose the cells and take differences."}, "values": {"gap's_slope_with_the_logarithm_of_the_volume_in_eV": -1.01, "gap's_slope_with_pressure_in_meV_per_GPa": 7.9, "least_direct_gap's_slope_with_the_logarithm_of_the_volume_in_eV": -1.28, "growth_of_the_moments_for_1%_more_volume_in_%": null, "bulk_modulus_under_hydrostatic_pressure_in_GPa": 129}, "structure": {"cell": {"a": 4.747, "b": 5.78, "c": 4.985, "beta": 90.56}, "sites": [["Mg", "2e", 0, 0.173, 0.25], ["W", "2f", 0.5, 0.682, 0.25], ["O", "4g", 0.2442, 0.125, 0.6006], ["O", "4g", 0.2852, 0.392, 0.0619]], "relaxed_in": "BEEF-vdW", "starting_structure": "a measured one from the Crystallography Open Database"}, "notes_on_the_results": {"notes": ["VASP calculated the response to pressure, in BEEF-vdW.", "Under pressure: with 2% less and more volume (steps of 0.02 in ln V), and the shape and atoms relaxed, the pressure changes by +2.70 and −2.44 GPa, which is a bulk modulus of 129 GPa. Each 1% of volume changes a by 0.36%, b by 0.39% and c by 0.24%.", "The BEEF-vdW gap changes by +21 meV when squeezed and by −20 meV when stretched, so dE/d ln V is −1.01 eV and dE/dP is 7.9 meV per GPa.", "The least direct gap changes by +26 meV when squeezed and by −25 meV when stretched, so its dE/d ln V is −1.28 eV and its dE/dP is 10.0 meV per GPa."]}, "run_times": {"this_calculation": ["The learned potential PET-OMat, finite-difference Hessian to precondition DFT's relaxation, 7 runs (12 atoms): 10 to 12 s each on 4 vCPUs (AMD EPYC), summing to 77 s.", "VASP, BEEF-vdW relaxation in a fixed cell, 7 runs (12 atoms, 300 k-points): from 5.7 min (2 steps) to 11 min (3 steps) on 16 vCPUs (AMD EPYC), summing to 61 min.", "VASP, BEEF-vdW single point with band energies, 3 runs (12 atoms, 72 k-points, bands at 97 k-points): 2.2 to 2.5 min each on 16 vCPUs (AMD EPYC), summing to 7.1 min.", "Together these used 18 vCPU-hours."]}}